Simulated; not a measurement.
{"conductor": "Rh (fcc)", "boundary": "Σ5 (210)[001] symmetric tilt boundary", "disorientation_deg": 36.9, "guest": "Ru", "series": ["The resistance that guests add to the Σ5 (210)[001] symmetric tilt boundary of Rh (fcc)", "The resistance that Ru adds to conductors' grain boundaries"], "method": "Landauer transmission at zero bias between two semi-infinite perfect crystals, from plane-wave PAW DFT in our DFT code, in r²SCAN, PBEsol and LAK (the meta-GGA of Lebeda, Aschebrock and Kümmel), all on one structure. The junction's potential comes from a slab of 59 atoms, with about 15 Å or more of each crystal, k-points that span 38 Å or more, a Gaussian smearing of 0.1 eV and no search for lower electronic states. Each crystal's potential comes from a bulk run of its own. The plane waves fade out smoothly around 450 eV in r²SCAN, 360 eV in PBEsol and 570 eV in LAK. The conductance per area, G, is averaged over the electrons' energies at 300 K, with the atoms at rest, and is summed over 851 inequivalent k-points in r²SCAN, which the program refined. With G₁ and G₂ the perfect crystals' ballistic conductances, the specific resistance is 1/G − (1/G₁ + 1/G₂)/2, a formula that takes the arriving electrons' directions to be randomised. 1 fΩ m² is 10⁻¹⁵ Ω m². Those sizes and methods are of the cell with 6.19 guests per nm². The clean boundary has the same cutoffs, in its own repeat.", "structure_found_by": "The clean boundary is flat, ordered and at 0 K. 1,798 trials on interatomic potentials, ranked by the learned potential PET-MAD, proposed its forms. r²SCAN relaxed the best in a periodic bicrystal, whose boundaries are about 13 Å apart, and this is the lowest that ended soundly, or the simplest that ties with it. It was then set between two perfect crystals at r²SCAN's lattice, which were held at the offset of that bicrystal's grains, and r²SCAN relaxed the 20 Å between them again, in a slab with about 7 Å or more of each. At 1.24 guests per nm², a learned potential proposed the guest's sites, r²SCAN relaxed 7 of them, and the lowest sound one was taken. Each denser cell starts from that site in a smaller repeat, with no new search, so it needn't be the lowest form at its coverage, and whether it would form wasn't calculated. Every cell was relaxed as a bicrystal with guests at one of its two boundaries, whose grains could part and slide, and then between perfect crystals as the clean one was. The guests are an ordered array, and not a random one. The dilute guest had no moment over 0.1 μB, so no cell has spin.", "tests": "On 15 ordered grain boundaries in 11 conductors, 25 Å of each crystal in the slab changed the resistance by at most 0.5%. Relaxing a region about 10 Å thicker around each of those boundaries changed its resistance by at most 2%. As a second code, SIESTA with TBtrans repeated 200 of our smaller ordered boundaries in PBEsol, on the same structures and by the same formula. Of those, 95 had a guest, and 183 were drawn at random. It gave no result on 2 more. Our DFT code's whole resistance differed from SIESTA's by a median 1.3%, and by at most 20%. In seven null tests, in which the guest was the host's own atom in a shaken supercell, the resistance came within 1.5% of the clean boundary's, and our margin for a real change is twice that. Without the refined run, what the guests add in the main method moved by a median 0.2% of the clean boundary's resistance, and by at most 3%, in 51 cells of 19 cases. A null test at copper's coherent twin was then 3.6% off, so without that run the margin is 7% at a boundary that reflects under a tenth.", "lab_check": "We found no usable measurement of what a known amount of an impurity adds to a boundary's resistance. On elemental metals' clean boundaries this method missed its lab check, as in earlier studies, since real polycrystals resisted up to several times as much.", "the_dilute_site": {"about": "In r²SCAN, PBEsol and RPBE, on r²SCAN's structures, scaled to each method's lattice, at a fixed length and at 0 K. A negative energy favours the boundary over the guest's lowest site in the bulk. In 20 tests, twice the area moved such an energy by about 0.04 eV on average (3 to 6% of the mean size), and by 0.2 eV at most. The lab check above isn't of these energies.", "sort": "in place of Rh", "distance_from_the_boundary's_plane_A": 1.15, "segregation_energy_eV": {"r²SCAN": -0.07, "PBEsol": -0.05, "RPBE": -0.05}}, "by_coverage": [{"guests_per_nm2": 1.24, "guests'_spacing_along_their_rows_and_between_those_A": [8.5, 9.5], "doubts": ["Some of these results are doubtful; see the notes after them."], "results": {"r²SCAN": {"specific_resistance_fOhm_m2": 0.334, "conductance_per_fOhm_m2": 1.318, "perfect_crystal's_ballistic_conductance_per_fOhm_m2": 2.36, "percent_of_channels_reflected": 44.1, "program's_estimate_of_the_k_sum's_error_in_the_conductance_percent": 0.7}, "PBEsol": {"specific_resistance_fOhm_m2": 0.342, "conductance_per_fOhm_m2": 1.301, "perfect_crystal's_ballistic_conductance_per_fOhm_m2": 2.34, "percent_of_channels_reflected": 44.4, "program's_estimate_of_the_k_sum's_error_in_the_conductance_percent": 0.8}, "LAK": {"specific_resistance_fOhm_m2": 0.328, "conductance_per_fOhm_m2": 1.335, "perfect_crystal's_ballistic_conductance_per_fOhm_m2": 2.37, "percent_of_channels_reflected": 43.7, "program's_estimate_of_the_k_sum's_error_in_the_conductance_percent": 0.7}}, "clean_boundary's_specific_resistance_fOhm_m2": {"r²SCAN": 0.309, "PBEsol": 0.317, "LAK": 0.302}, "added_resistance_fOhm_m2": {"r²SCAN": 0.026, "PBEsol": 0.024, "LAK": 0.026}, "added_as_percent_of_the_clean": {"r²SCAN": 8, "PBEsol": 8, "LAK": 9}, "agreement": "All 3 methods with a value have it raise the resistance, by 8% to 9%.", "in_r²SCAN": {"guest's_neighbours_within_1.25_times_its_shortest_bonds_A": {"Rh": [2.34, 2.54, 2.54, 2.55, 2.57, 2.64, 2.64, 2.74, 2.74, 2.92]}, "widening_over_the_clean_boundary_A": -0.01, "grains'_slide_from_the_start_A": 0.05, "largest_change_in_a_distance_under_3.5_A_from_the_start_A": 0.03, "guest's_Bader_charge_e": 0.25}, "notes_on_the_results": {"doubts": ["In r²SCAN and PBEsol and LAK this cell or the clean one lacks the second, refined self-consistent run, so their difference is less sure.", "In the transmission's longer slab r²SCAN leaves a force of 0.10 eV/Å on a relaxed atom."]}}, {"guests_per_nm2": 3.1, "guests'_spacing_along_their_rows_and_between_those_A": [4.7, 6.9], "doubts": ["Some of these results are doubtful; see the notes after them."], "results": {"r²SCAN": {"specific_resistance_fOhm_m2": 0.377, "conductance_per_fOhm_m2": 1.248, "perfect_crystal's_ballistic_conductance_per_fOhm_m2": 2.36, "percent_of_channels_reflected": 47.1, "program's_estimate_of_the_k_sum's_error_in_the_conductance_percent": 0.8}, "PBEsol": {"specific_resistance_fOhm_m2": 0.385, "conductance_per_fOhm_m2": 1.232, "perfect_crystal's_ballistic_conductance_per_fOhm_m2": 2.34, "percent_of_channels_reflected": 47.4, "program's_estimate_of_the_k_sum's_error_in_the_conductance_percent": 0.8}, "LAK": {"specific_resistance_fOhm_m2": 0.37, "conductance_per_fOhm_m2": 1.262, "perfect_crystal's_ballistic_conductance_per_fOhm_m2": 2.37, "percent_of_channels_reflected": 46.8, "program's_estimate_of_the_k_sum's_error_in_the_conductance_percent": 0.8}}, "clean_boundary's_specific_resistance_fOhm_m2": {"r²SCAN": 0.309, "PBEsol": 0.317, "LAK": 0.302}, "added_resistance_fOhm_m2": {"r²SCAN": 0.068, "PBEsol": 0.067, "LAK": 0.069}, "added_as_percent_of_the_clean": {"r²SCAN": 22, "PBEsol": 21, "LAK": 23}, "agreement": "All 3 methods with a value have it raise the resistance, by 21% to 23%.", "in_r²SCAN": {"guest's_neighbours_within_1.25_times_its_shortest_bonds_A": {"Rh": [2.34, 2.54, 2.54, 2.54, 2.56, 2.65, 2.65, 2.7, 2.71, 2.95]}, "widening_over_the_clean_boundary_A": -0.03, "grains'_slide_from_the_start_A": 0.15, "largest_change_in_a_distance_under_3.5_A_from_the_start_A": 0.11, "guest's_Bader_charge_e": 0.24}, "notes_on_the_results": {"doubts": ["In r²SCAN and PBEsol and LAK this cell or the clean one lacks the second, refined self-consistent run, so their difference is less sure.", "In the transmission's longer slab r²SCAN leaves a force of 0.11 eV/Å on a relaxed atom."]}}, {"guests_per_nm2": 6.19, "guests'_spacing_along_their_rows_and_between_those_A": [3.8, 4.3], "doubts": ["Some of these results are doubtful; see the notes after them."], "results": {"r²SCAN": {"specific_resistance_fOhm_m2": 0.435, "conductance_per_fOhm_m2": 1.164, "perfect_crystal's_ballistic_conductance_per_fOhm_m2": 2.36, "percent_of_channels_reflected": 50.6, "program's_estimate_of_the_k_sum's_error_in_the_conductance_percent": 0.7}, "PBEsol": {"specific_resistance_fOhm_m2": 0.442, "conductance_per_fOhm_m2": 1.15, "perfect_crystal's_ballistic_conductance_per_fOhm_m2": 2.34, "percent_of_channels_reflected": 50.9, "program's_estimate_of_the_k_sum's_error_in_the_conductance_percent": 0.7}, "LAK": {"specific_resistance_fOhm_m2": 0.43, "conductance_per_fOhm_m2": 1.175, "perfect_crystal's_ballistic_conductance_per_fOhm_m2": 2.37, "percent_of_channels_reflected": 50.5, "program's_estimate_of_the_k_sum's_error_in_the_conductance_percent": 0.8}}, "clean_boundary's_specific_resistance_fOhm_m2": {"r²SCAN": 0.309, "PBEsol": 0.317, "LAK": 0.302}, "added_resistance_fOhm_m2": {"r²SCAN": 0.126, "PBEsol": 0.125, "LAK": 0.128}, "added_as_percent_of_the_clean": {"r²SCAN": 41, "PBEsol": 39, "LAK": 42}, "agreement": "All 3 methods with a value have it raise the resistance, by 39% to 42%.", "in_r²SCAN": {"guest's_neighbours_within_1.25_times_its_shortest_bonds_A": {"Rh": [2.34, 2.54, 2.54, 2.56, 2.56, 2.66, 2.66, 2.68, 2.68, 2.94]}, "widening_over_the_clean_boundary_A": -0.04, "grains'_slide_from_the_start_A": 0.2, "largest_change_in_a_distance_under_3.5_A_from_the_start_A": 0.11, "guest's_Bader_charge_e": 0.24}, "notes_on_the_results": {"doubts": ["In r²SCAN and PBEsol and LAK this cell or the clean one lacks the second, refined self-consistent run, so their difference is less sure.", "In the transmission's longer slab r²SCAN leaves a force of 0.11 eV/Å on a relaxed atom."]}}], "the_boundary": {"about": "In r²SCAN, for the clean boundary in the periodic bicrystal. A bond joins atoms within 3.24 Å. An atom is disturbed if its neighbours lie, as a root mean square, over a tenth of the shortest bond from their places in either grain.", "lattice_constants_A": [3.801, 3.801, 3.801], "energy_J_m2": 1.457, "excess_volume_A3_per_A2": 0.38, "repeat's_area_A2": 16.1, "the_boundary's_plane_is": "no mirror or glide plane", "disturbed_atoms_per_nm2": 31.0, "net_bonds_missing_per_nm2": 18.6, "shortest_distances_A": {"bicrystal": {"Rh–Rh": 2.37}, "bulk": {"Rh–Rh": 2.69}}}, "structure_at_6.19_guests_per_nm2": {"guest's_place_among_the_atoms_between_counted_from_0": 12, "repeat_in_the_plane_A": [[3.8006, 0.0, 0.0], [-1.9003, 4.2492, 0.0]], "lower_crystal": {"fills_the_heights_below_A": 3.115, "vectors_A": [[-3.8006, 0.0, 0.0], [-1.9003, -4.2492, 0.0], [-1.9003, -1.6997, 0.8498]], "atoms_A": [["Rh", 0.95, 3.475, 6.939]]}, "atoms_between_A": [["Rh", 0.95, 1.781, 3.539], ["Rh", 2.85, 0.077, 4.39], ["Rh", -0.951, 2.623, 5.237], ["Rh", 0.95, 0.928, 6.094], ["Rh", 0.95, 3.483, 6.913], ["Rh", 2.85, 1.778, 7.792], ["Rh", 0.95, 0.08, 8.653], ["Rh", 0.95, 2.646, 9.449], ["Rh", 2.85, 0.911, 10.341], ["Rh", -0.951, 3.44, 11.235], ["Rh", 0.95, 1.752, 11.923], ["Rh", 0.95, 4.168, 13.128], ["Ru", 0.95, 1.444, 14.245], ["Rh", -0.95, 3.205, 14.83], ["Rh", 2.85, 0.674, 15.746], ["Rh", 0.95, 2.373, 16.629], ["Rh", -0.95, 4.049, 17.475], ["Rh", 2.85, 1.513, 18.324], ["Rh", 0.95, 3.213, 19.197], ["Rh", 0.95, 0.662, 20.015], ["Rh", -0.95, 2.367, 20.874], ["Rh", 0.95, 4.073, 21.728], ["Rh", 0.95, 1.525, 22.575]], "upper_crystal": {"fills_the_heights_above_A": 22.999, "vectors_A": [[3.8006, 0.0, 0.0], [1.9003, 4.2492, 0.0], [1.9003, 1.6997, 0.8498]], "atoms_A": [["Rh", 0.95, 0.67, 20.024]]}}, "run_times": ["r²SCAN relaxation between two leads, in our DFT code, 2 runs (39 atoms): 35 to 100 s each on 16 vCPUs (AMD EPYC, Intel Xeon).", "r²SCAN relaxation of a bicrystal and its third vector, in our DFT code (150 atoms): 276 s on 32 vCPUs (AMD EPYC).", "r²SCAN relaxation of a bicrystal and its third vector, in our DFT code (150 atoms): 17 s on one H200.", "r²SCAN relaxation between two leads, in our DFT code (195 atoms): 33 s on one H100.", "r²SCAN transmission in our DFT code, 2 runs (118 to 295 atoms): 100 to 447 s each on one H100.", "PBEsol transmission in our DFT code, 2 runs (118 to 295 atoms): 77 to 376 s each on one H100.", "LAK transmission in our DFT code, 2 runs (118 to 295 atoms): 102 to 545 s each on one H100.", "r²SCAN transmission in our DFT code, 2 runs (59 atoms): 372 to 1,077 s each on 16 vCPUs (AMD EPYC).", "PBEsol transmission in our DFT code, 2 runs (59 atoms): 280 to 504 s each on 16 vCPUs (AMD EPYC).", "LAK transmission in our DFT code, 2 runs (59 atoms): 400 to 649 s each on 16 vCPUs (AMD EPYC).", "r²SCAN relaxation of a bicrystal and its third vector, in our DFT code, 4 runs (30 to 60 atoms): 33 to 173 s each on 16 vCPUs (AMD EPYC).", "r²SCAN relaxation between two leads, in our DFT code (78 atoms): 273 s on 32 vCPUs (Intel Xeon)."]}